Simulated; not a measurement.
{"material": "amorphous SiO₂/largely crystalline HfO₂ with an oxide layer of 75% Eu and 25% Pr", "family": "dipole layers between amorphous silica and largely crystalline hafnia", "design": {"dopant": "Eu", "codopant": "Pr", "share": 25}, "added_cations_1e14_per_cm2": {"Eu": 5.44, "Pr": 1.81}, "method": "Learned potentials made this structure. NEP89 quenched the two films, and PET-MAD relaxed them, and then, with every mass set to 25 u, melted the middle of the stack at 5000 K, held it at 3200 K for 4.5 ps, cooled it to 1400 K in 9 ps and then to 100 K, and relaxed it. r²SCAN in VASP at 420 eV (PAW, Γ point, dipole correction) then relaxed it for up to 12 steps, towards 0.12 eV/Å. Atoms tagged 0 stayed where the potentials put them, and those tagged 2 moved as one body. A threshold shift is the vacuum step of a blank, which is the same stack with a layer of HfO₂, less this stack's. The learned potential is poor for open 4f shells, so it melted Y in place of Eu, and only the DFT relaxation tells the two apart. There Eu is trivalent, with its 4f electrons held in the core, so their levels are left out of the gap. The learned potential is poor for open 4f shells, so it melted La in place of Pr, and only the DFT relaxation tells the two apart. There Pr is trivalent, with its 4f electrons held in the core, so their levels are left out of the gap. Our DFT code has no PAW file of Eu, Gd or Yb with 4f in the core, so VASP calculated these cells. The undoped ones are our DFT code's.", "check_against_measurements": "This method missed its check: for six elements, differences between mean shifts were 0.32 V off, where 0.25 was allowed and predicting no change gives 0.44. That supports a large change's direction, and not its size. The other quantities are unchecked. No measured shift was compared for Eu. No measured shift was compared for Pr.", "limits": "There is no silicon channel, gate metal or fixed charge, and the layer was put at the interface by hand. The potentials have no explicit long-range electrostatics. PET-MAD's energies favour large dipoles more than r²SCAN's do, so it probably exaggerates differences between layers. The slab's free faces can set its gap. The melt's height is fixed by an assumed volume for each oxide, which the added thickness mostly repeats.", "note": "This is one small glass. Its step scatters from glass to glass by 0.6 to 1.2 V, depending on the layer, so only the mean of many is a prediction. A state's shares are of its weight inside VASP's PAW spheres, and another division would give other shares.", "caution": "Some of these results are doubtful; see the notes after them.", "zero_of_the_shifts": "The blank only adds HfO₂ to HfO₂, which should shift nothing, yet its vacuum step lies 0.26 ± 0.05 V from that of the stack with no layer, for an unknown cause. So the zero of these shifts is unsure by about that much, and those from the blank were mostly more negative than the measured ones.", "threshold_shift_of_all_cells_V": {"mean": -0.383, "standard_error": 0.066, "cells": 128, "mean_from_the_stack_with_no_layer": -0.118}, "r2SCAN": {"vacuum_step_hafnia_less_silica_eV": -0.376, "slab_gap_eV": 3.833, "highest_filled_state_shares": {"Si": 0.01, "O": 0.96, "Hf": 0.0, "Eu": 0.03, "Pr": 0.0}, "lowest_empty_state_shares": {"Si": 0.33, "O": 0.59, "Hf": 0.0, "Eu": 0.07, "Pr": 0.01}, "threshold_shift_V": -0.586, "largest_force_left_eV_per_angstrom": 0.064, "dopants": {"Eu": {"effective_coordination_number": 5.08, "oxygen_bond_angstrom": 2.281, "share_of_its_oxygens_on_Si": 0.52, "share_of_its_oxygens_on_Hf": 0.4}, "Pr": {"effective_coordination_number": 4.32, "oxygen_bond_angstrom": 2.337, "share_of_its_oxygens_on_Si": 0.25, "share_of_its_oxygens_on_Hf": 0.5}}, "Si_O_Si_bridges": 42, "oxygens_on_one_Si": 11, "O_O_bonds": 0}, "structure_from_the_learned_potentials": {"cell_angstrom": [10.5, 10.5, 29.0], "elements": "Si O Si O O Si Si O Si O O O O Si O Si O O O O Si O Si O O Si Si Si O O O O Si O O Si O O O Si O O O Si O Si O O O O O O O Si Si O O O O O O O Si Si Si O Si O O Si O O Hf Hf Hf Hf Hf O O O Hf Hf O Hf Hf O O O O O O Hf O O O O O O Hf Hf O Hf O O O O O O Hf O O O Hf O Hf O Hf Hf O O O O O Hf O Hf O O O O O Hf Hf O Hf Hf O O O O O O O O Eu Eu O Pr O Eu Pr O O O O Eu Eu O O Eu O O O O", "tags": "11110010100100000000010111100001010100101010001010110011000111111111001122212222211122112112121211111212111212122212112122121212122112212111212211111111111111111111", "positions_angstrom": [[7.463, 4.895, 8.864], [5.34, 2.038, 12.224], [2.51, 10.047, 11.604], [1.577, 9.673, 12.833], [0.617, 8.298, 5.593], [5.634, 7.336, 8.273], [6.091, 1.893, 13.715], [6.863, 6.361, 8.723], [0.317, 5.874, 12.682], [8.092, 10.269, 7.669], [0.619, 5.64, 5.728], [5.026, 7.908, 9.637], [3.835, 1.949, 5.102], [0.667, 4.243, 6.558], [4.625, 6.351, 7.447], [8.202, 0.136, 6.074], [4.425, 3.103, 7.344], [7.179, 9.641, 5.262], [0.771, 4.534, 8.157], [8.822, 2.155, 8.303], [4.677, 1.736, 8.182], [6.004, 7.988, 12.159], [8.435, 2.931, 6.936], [1.973, 9.745, 10.099], [7.437, 6.606, 13.794], [2.886, 5.274, 11.428], [4.022, 2.208, 11.278], [1.352, 7.004, 6.188], [7.817, 1.752, 5.952], [5.42, 7.312, 5.101], [9.778, 3.491, 6.236], [9.99, 8.945, 9.873], [3.579, 0.453, 5.745], [6.947, 0.462, 13.941], [2.006, 3.444, 6.126], [4.708, 7.853, 11.235], [9.753, 10.49, 5.594], [1.272, 7.04, 7.822], [4.043, 6.391, 11.543], [5.799, 8.831, 5.667], [3.848, 9.127, 11.665], [2.869, 7.014, 5.64], [2.921, 1.155, 11.875], [7.788, 0.97, 8.717], [6.238, 1.427, 8.506], [0.658, 9.84, 6.09], [7.885, 4.134, 10.125], [2.009, 0.063, 5.536], [9.944, 6.316, 9.466], [0.725, 9.852, 7.699], [7.962, 0.789, 10.271], [8.324, 9.06, 12.917], [3.978, 0.544, 7.323], [3.627, 3.347, 5.948], [9.721, 7.526, 10.568], [0.21, 1.078, 9.821], [5.976, 8.555, 7.26], [4.214, 4.76, 5.349], [7.401, 4.099, 7.459], [1.907, 5.366, 12.741], [9.858, 4.635, 12.296], [4.092, 1.944, 9.687], [7.529, 7.693, 12.577], [0.93, 5.922, 8.941], [8.525, 0.046, 13.546], [3.478, 3.753, 11.497], [0.564, 10.102, 9.341], [0.335, 7.18, 11.695], [4.566, 9.791, 5.184], [4.319, 6.324, 5.844], [9.178, 1.288, 12.777], [2.039, 5.622, 10.079], [6.862, 4.512, 22.367], [9.449, 2.759, 23.466], [4.199, 9.762, 23.458], [2.704, 4.418, 18.3], [9.451, 9.759, 23.463], [8.302, 1.013, 23.891], [5.453, 6.26, 21.883], [2.731, 6.261, 22.078], [1.615, 4.512, 22.37], [5.101, 6.342, 19.698], [4.082, 4.566, 19.878], [0.03, 2.774, 19.714], [9.448, 6.258, 23.465], [5.493, 4.515, 23.842], [0.976, 7.918, 20.192], [1.453, 4.431, 20.185], [0.242, 8.014, 23.832], [0.948, 5.543, 17.966], [0.023, 3.786, 15.117], [1.615, 8.012, 22.362], [1.692, 9.778, 18.251], [8.301, 4.512, 23.894], [6.594, 1.082, 20.278], [0.242, 4.508, 23.84], [6.388, 6.304, 18.138], [9.361, 4.442, 19.974], [3.254, 8.274, 17.499], [2.732, 1.056, 18.536], [4.169, 10.25, 17.736], [6.864, 8.007, 22.364], [1.329, 2.586, 18.113], [2.728, 2.764, 22.082], [4.077, 1.037, 20.05], [6.628, 9.927, 18.367], [3.905, 2.719, 18.129], [0.204, 2.754, 21.884], [5.229, 2.859, 19.774], [7.983, 6.258, 22.072], [6.622, 8.028, 20.195], [5.449, 2.77, 21.882], [6.865, 1.012, 22.364], [2.728, 9.763, 22.07], [0.294, 9.794, 19.721], [5.491, 1.014, 23.831], [7.856, 1.189, 18.621], [5.222, 9.864, 19.789], [8.302, 8.005, 23.891], [9.473, 1.03, 19.866], [7.978, 2.764, 22.077], [3.052, 8.016, 23.889], [1.456, 1.036, 20.218], [4.199, 2.764, 23.468], [9.492, 10.274, 14.833], [1.613, 1.012, 22.364], [9.144, 2.856, 18.105], [3.052, 1.01, 23.889], [9.262, 9.348, 18.581], [0.201, 9.763, 21.878], [5.493, 8.012, 23.835], [7.749, 8.104, 18.394], [7.888, 4.604, 18.436], [3.051, 4.515, 23.899], [4.2, 6.262, 23.468], [0.132, 6.063, 19.734], [5.451, 9.758, 21.875], [4.1, 8.211, 19.543], [8.963, 6.527, 18.695], [6.595, 4.635, 20.185], [0.208, 6.257, 21.885], [1.836, 7.83, 16.119], [0.242, 1.007, 23.838], [7.975, 9.759, 22.082], [0.942, 9.352, 14.774], [6.029, 10.188, 16.185], [8.265, 7.217, 11.196], [9.946, 1.841, 16.081], [6.654, 2.866, 18.377], [8.6, 4.643, 14.229], [2.796, 2.541, 14.778], [10.406, 6.452, 14.144], [2.765, 4.34, 16.162], [3.62, 6.282, 18.075], [7.866, 5.003, 16.377], [1.09, 5.692, 15.829], [6.316, 6.611, 15.871], [7.408, 8.302, 16.429], [7.048, 3.156, 13.931], [9.313, 2.316, 10.893], [7.807, 0.936, 16.664], [1.625, 0.852, 15.565], [4.928, 1.616, 14.845], [4.722, 8.206, 16.143]]}, "structure_after_r2SCAN": {"cell_angstrom": [10.5, 10.5, 29.0], "elements": "Si O Si O O Si Si O Si O O O O Si O Si O O O O Si O Si O O Si Si Si O O O O Si O O Si O O O Si O O O Si O Si O O O O O O O Si Si O O O O O O O Si Si Si O Si O O Si O O Hf Hf Hf Hf Hf O O O Hf Hf O Hf Hf O O O O O O Hf O O O O O O Hf Hf O Hf O O O O O O Hf O O O Hf O Hf O Hf Hf O O O O O Hf O Hf O O O O O Hf Hf O Hf Hf O O O O O O O O Eu Eu O Pr O Eu Pr O O O O Eu Eu O O Eu O O O O", "tags": "11110010100100000000010111100001010100101010001010110011000111111111001122212222211122112112121211111212111212122212112122121212122112212111212211111111111111111111", "positions_angstrom": [[7.418, 4.885, 8.869], [5.327, 2.022, 12.039], [2.464, 10.073, 11.555], [1.445, 9.738, 12.719], [0.617, 8.298, 5.593], [5.634, 7.336, 8.273], [5.969, 1.991, 13.568], [6.863, 6.361, 8.723], [0.3, 5.885, 12.548], [8.092, 10.269, 7.669], [0.619, 5.64, 5.728], [4.978, 7.917, 9.611], [3.835, 1.949, 5.102], [0.667, 4.243, 6.558], [4.625, 6.351, 7.447], [8.202, 0.136, 6.074], [4.425, 3.103, 7.344], [7.179, 9.641, 5.262], [0.771, 4.534, 8.157], [8.822, 2.155, 8.303], [4.677, 1.736, 8.182], [6.012, 8.114, 12.061], [8.435, 2.931, 6.936], [2.0, 9.746, 10.035], [7.381, 6.704, 13.689], [2.888, 5.312, 11.414], [3.96, 2.225, 11.213], [1.352, 7.004, 6.188], [7.817, 1.752, 5.952], [5.42, 7.312, 5.101], [9.778, 3.491, 6.236], [9.99, 8.99, 9.827], [3.579, 0.453, 5.745], [6.855, 0.59, 13.838], [2.006, 3.444, 6.126], [4.683, 7.902, 11.212], [9.753, 10.49, 5.594], [1.272, 7.04, 7.822], [4.057, 6.417, 11.548], [5.799, 8.831, 5.667], [3.786, 9.136, 11.684], [2.869, 7.014, 5.64], [2.861, 1.183, 11.818], [7.788, 0.97, 8.717], [6.238, 1.427, 8.506], [0.658, 9.84, 6.09], [7.776, 4.129, 10.149], [2.009, 0.063, 5.536], [9.916, 6.334, 9.414], [0.725, 9.852, 7.699], [7.988, 0.782, 10.265], [8.301, 9.19, 12.897], [3.978, 0.544, 7.323], [3.627, 3.347, 5.948], [9.732, 7.569, 10.503], [0.266, 1.111, 9.786], [5.976, 8.555, 7.26], [4.214, 4.76, 5.349], [7.401, 4.099, 7.459], [1.901, 5.407, 12.727], [9.918, 4.619, 12.093], [4.016, 1.969, 9.633], [7.527, 7.822, 12.52], [0.918, 5.926, 8.936], [8.454, 0.182, 13.538], [3.438, 3.774, 11.491], [0.58, 10.128, 9.317], [0.394, 7.191, 11.569], [4.566, 9.791, 5.184], [4.319, 6.324, 5.844], [9.132, 1.434, 12.801], [2.045, 5.628, 10.06], [6.703, 4.702, 22.178], [9.291, 2.949, 23.277], [4.04, 9.951, 23.269], [2.588, 4.604, 18.185], [9.293, 9.949, 23.274], [8.144, 1.202, 23.702], [5.294, 6.45, 21.694], [2.572, 6.451, 21.889], [1.457, 4.702, 22.181], [4.983, 6.513, 19.545], [3.958, 4.745, 19.732], [-0.105, 2.957, 19.557], [9.29, 6.448, 23.276], [5.334, 4.705, 23.653], [0.863, 8.096, 20.019], [1.316, 4.61, 20.021], [0.084, 8.204, 23.643], [0.826, 5.709, 17.842], [0.03, 3.811, 14.926], [1.457, 8.202, 22.173], [1.561, 9.96, 18.07], [8.142, 4.702, 23.705], [6.447, 1.279, 20.099], [0.083, 4.697, 23.65], [6.275, 6.461, 17.99], [9.238, 4.628, 19.828], [3.141, 8.443, 17.403], [2.596, 1.237, 18.367], [4.047, 10.417, 17.62], [6.706, 8.197, 22.174], [1.173, 2.755, 17.946], [2.57, 2.954, 21.893], [3.939, 1.212, 19.878], [6.544, 10.113, 18.219], [3.753, 2.902, 18.005], [0.045, 2.944, 21.695], [5.084, 3.036, 19.611], [7.824, 6.448, 21.883], [6.488, 8.205, 20.02], [5.291, 2.96, 21.693], [6.707, 1.202, 22.175], [2.57, 9.953, 21.881], [0.17, 9.96, 19.543], [5.333, 1.203, 23.642], [7.697, 1.423, 18.446], [5.099, 10.06, 19.612], [8.144, 8.195, 23.702], [9.356, 1.186, 19.606], [7.819, 2.954, 21.888], [2.893, 8.206, 23.7], [1.318, 1.223, 20.035], [4.04, 2.953, 23.279], [9.39, 10.432, 14.849], [1.454, 1.202, 22.175], [9.005, 3.067, 17.978], [2.893, 1.2, 23.7], [9.183, 9.419, 18.422], [0.042, 9.953, 21.689], [5.334, 8.202, 23.646], [7.615, 8.273, 18.233], [7.776, 4.8, 18.309], [2.893, 4.705, 23.71], [4.042, 6.452, 23.279], [-0.014, 6.253, 19.575], [5.293, 9.948, 21.686], [3.996, 8.39, 19.389], [8.822, 6.695, 18.554], [6.458, 4.823, 20.026], [0.049, 6.447, 21.696], [1.745, 7.971, 16.032], [0.084, 1.197, 23.649], [7.816, 9.949, 21.892], [0.902, 9.576, 14.755], [5.876, 10.355, 16.022], [8.294, 7.307, 11.174], [9.94, 1.995, 16.087], [6.503, 3.078, 18.212], [8.512, 4.694, 14.091], [2.632, 2.796, 14.584], [10.253, 6.474, 13.949], [2.711, 4.517, 16.041], [3.497, 6.452, 17.95], [7.815, 5.14, 16.248], [0.996, 5.858, 15.692], [6.148, 6.708, 15.71], [7.264, 8.442, 16.278], [6.859, 3.297, 13.76], [9.355, 2.404, 10.871], [7.702, 1.161, 16.513], [1.604, 1.069, 15.532], [4.751, 1.756, 14.636], [4.567, 8.359, 16.034]]}, "notes_on_the_results": {"known_limit": "Where our DFT code holds a lanthanide's 4f shell in the core, it uses pslibrary's PAW files with an added f projector. That projector was set by agreement with VASP, so a repeat in VASP isn't wholly independent. "}, "run_times": ["melt and quench of 2 cells with the learned potential PET-MAD, 64 runs (164 atoms): 2,054 to 5,279 s each on 4 vCPUs (AMD EPYC, Intel Xeon).", "r²SCAN relaxation in VASP, 128 runs (164 atoms): 1,186 to 5,922 s each on 16 vCPUs (AMD EPYC, Intel Xeon).", "HSE06 single point in VASP, 4 runs (164 atoms): 1,214 to 2,394 s each on 16 vCPUs (AMD EPYC)."]}